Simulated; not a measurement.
{"formula": "Nb2PdSn", "space_group": "Immm", "property": "optical response and colour of a metal", "method": {"name": "r²SCAN", "program": "dft", "known_error": "In our tests on 21 metals, its reflectance near 633 nm missed the measured one by 4 percentage points in the median, but by 19 to 28 in copper, TiN and AuAl₂, and in an earlier test by 38 in VN."}, "notes": ["The spectrum is that of independent particles, without local fields or spin–orbit coupling. The free electrons' damping isn't calculated, but taken as 0.1 eV. The transitions between bands are smeared by 0.1 eV, and their lifetimes, which would smooth peaks and dips, are left out.", "A reflectance is a flat surface's at normal incidence, and the colour is that of its mirror reflection in daylight. They and ε are means over polarisations. The film is free-standing and has that mean ε, and the sunlight is AM1.5G. The sphere is far smaller than the wavelength, and a value for a range is a mean over photon energy. The dip is the lowest clear local minimum from 390 to 750 nm, and its place is only rough.", "The lowest plasmon is taken as the first energy at which ε₁ rises through zero with an ε₂ under 2, or under 5 if that zero is sharp. The strongest peak of energy loss can lie far higher. Over 8 eV ε₁ often grazes zero, so the plasmon can be many eV wide, and another zero could have counted. Its energy hasn't been tested against measurement."], "values": {"unscreened_plasma_energy_of_free_electrons_eV": 5.27, "least_unscreened_plasma_energy_over_polarisations_eV": 3.39, "polarisation_of_plasmon_and_onset": "along b", "lowest_plasmon_eV": 19.83, "interband_onset_eV": null, "reflectance_percent": {"450 nm": 58, "550 nm": 53, "633 nm": 56, "650 nm": 56}, "permittivity_at_633_nm": {"ε1": 0.02, "ε2": 22}, "dip_in_reflectance": {"wavelength_nm": 560, "reflectance_percent": 53}, "interband_ε2": {"0.5 eV": 49, "0.75 eV": 35, "1 eV": 28, "1.25 eV": 25, "1.5 eV": 24, "2 eV": 21, "3 eV": 16, "5 eV": 11}, "colour_CIELAB": {"L*": 78, "a*": 2, "b*": -3, "C*": 4}, "sunlight_absorbed_by_an_opaque_piece_percent": 40, "daylight_through_a_10_nm_film_percent": 20, "width_of_hyperbolic_range_eV": 0.0, "absorption_of_a_small_sphere_in_water_um2_per_um3": {"400 to 700 nm": 13, "700 to 1350 nm": 5.0}, "mean_interband_ε2_from_800_to_2500_nm": 31}, "structure": {"cell": {"a": 3.786, "b": 4.104, "c": 9.087}, "sites": [["Nb", "4i", 0, 0, 0.2477], ["Pd", "2b", 0, 0.5, 0.5], ["Sn", "2d", 0.5, 0, 0.5]], "relaxed_in": "r²SCAN", "starting_structure": "a calculated one from the Alexandria database"}, "ground_state": {"method": "r²SCAN", "program": "dft", "energy_above_hull_meV_per_atom": 15, "magnetic_order": "none"}, "notes_on_the_results": {"notes": ["The free electrons' plasma energy is 5.27 eV (5.8 along a, 6.2 along b and 3.4 along c). The plasmon is given for light polarised along b, where the crystal conducts best. That polarisation's ε₁ first rises through zero at 1.51 eV, but with an ε₂ of 23 that is too damped to count as a plasmon. The lowest zero that is sharp, or has little loss, is the plasmon at 19.83 eV.", "For light polarised along b, the ε₂ of the transitions between bands is already over 1 at 0.3 eV, the lowest energy that is looked at, so no onset is given. A clear window, in which it stays under 1 just above the plasmon, is looked for only where the plasmon lies under 5 eV.", "At 633 nm, by axis, ε is −0.91 + 22i along a, −2.9 + 23i along b and 3.8 + 23i along c. Depending on the polarisation, it reflects 56% along a, 58% along b and 53% along c, a contrast of 5 points.", "The absorption of a small sphere of it in water has no strong, clear peak between 0.5 and 5 eV, but rises to 45 μm² per μm³ by 5 eV. The sphere's plasmon needs ε₁ near −3.5 and a small ε₂.", "From 4.34 eV to 6.00 eV, ε₁ is negative for one polarisation and positive for another, and that is the widest of several such stretches. But to count as hyperbolic it has to be larger in size than ε₂ in both, and no such range is 0.05 eV wide. Within that stretch it comes nearest at 5.67 eV, where ε is −3.9 + 12i along a, −2.6 + 9.7i along b and 3.5 + 10i along c."]}, "run_times": {"this_property": ["r²SCAN single point with independent-particle optics (4 atoms, 864 k-points, 37 empty bands): 4.8 min on 4 vCPUs (AMD EPYC)."]}}